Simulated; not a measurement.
{"formula": "Sr2CoHfO6", "space_group": "P4/mmm", "property": "plasma frequency and Fermi velocity", "method": {"name": "r²SCAN+U (U = 2.3 eV on Co)", "program": "The DFT code and BoltzTraP2 26.3.1", "known_error": "In our tests on 28 metals, its plasma frequencies missed the measured ones by 13% in the median and were mostly too high, most of all in the magnets Fe and FeSn, at 1.7 and 2.6 times the measured."}, "notes": ["BoltzTraP2 interpolated the bands from 160 irreducible k-points. The sums over the Fermi surface are at 300 K, without spin–orbit coupling. The plasma frequency is Drude's, unscreened. All electrons are taken to have one mean free path λ, which isn't calculated. Correlations that make electrons heavier are left out.", "These figures depend on the U, and this method can leave a real Mott insulator metallic.", "These are the figures of the magnetic order that is given, and can change much with that order.", "The remaining notes are on the crystal's structure and ground state.", "r²SCAN+U can choose the wrong magnetic order, or give one to a crystal that really has none."], "caution": "The crystal's structure or ground state is in some doubt; see the notes after the results.", "structure": {"cell": {"a": 4.053, "c": 7.739}, "sites": [["Sr", "2g", 0, 0, 0.2263], ["Co", "1c", 0.5, 0.5, 0], ["Hf", "1d", 0.5, 0.5, 0.5], ["O", "2e", 0, 0.5, 0.5], ["O", "2f", 0, 0.5, 0], ["O", "2h", 0.5, 0.5, 0.2326]], "relaxed_in": "r²SCAN+U (U = 2.3 eV on Co)", "starting_structure": "a calculated one from the Alexandria database"}, "values": {"plasma_frequency_eV": 2.09, "rms_fermi_velocity_1e5_m_per_s": 5.28, "resistivity_times_mean_free_path_1e-16_ohm_m2": 61.3, "lowest_plasma_frequency_eV": 1.53, "highest_plasma_frequency_eV": 2.31, "resistivity_times_mean_free_path_along_best_axis_1e-16_ohm_m2": 50.8, "resistivity_times_mean_free_path_along_worst_axis_1e-16_ohm_m2": 104, "spin_polarisation_of_current_percent": 100}, "ground_state": {"method": "r²SCAN+U", "program": "dft", "energy_above_hull_meV_per_atom": 73, "magnetic_order": "ferromagnetic"}, "notes_on_the_results": {"notes": ["The plasma frequency is 2.31 eV in the ab plane and 1.53 along c, with a root mean square of 2.09.", "The resistivity times λ is 50.8 × 10⁻¹⁶ Ω m² in the ab plane and 104 along c, with a harmonic mean of 61.3.", "The mean plasma frequency is 2.09 eV for the majority spin and 0.00 eV for the minority spin, which add in squares. In these sums the two spins have 0.08 and 0.00 states per eV and atom. With one relaxation time, the current's spin polarisation is 100%, in favour of the majority spin.", "The remaining notes are on the crystal's structure and ground state.", "Another structure of this formula, one from the Materials Project in space group Fm-3m, lies 32 meV per atom below the crystal.", "The Co ions lie on a symmetry axis and, by a rough count from the net moment, may have their d level partly filled, and no run started from a Jahn–Teller distortion that alternates from ion to ion. So r²SCAN+U could have missed a gap that needs such a distortion, or an order of the orbitals or charges.", "The crystal comes out as a metal with its U, which suits insulators: a U favours moments, and an order of charges or orbitals that would open a gap can be missed."]}, "run_times": {"this_property": ["r²SCAN+U single point with band energies, 3 runs (10 atoms, 784 k-points, spin-polarised): from 15 s (bands at 72 k-points) to 23 s (bands at 320 k-points) on 16 vCPUs (AMD EPYC), summing to 58 s.", "BoltzTraP2, band interpolation and Boltzmann transport, 2 runs (10 atoms, 6 bands): 6 s (160 irreducible k-points) and 7 s (72 irreducible k-points) on 4 vCPUs (Intel Xeon).", "Together these used 16 vCPU-minutes."]}}